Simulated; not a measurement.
{"formula": "RbAsPo2", "space_group": "R-3m", "property": "effective masses", "method": {"name": "r²SCAN+rVV10 without spin–orbit coupling or phonons, as the bare bands' conductivity masses, averaged over each edge's carriers at 300 K", "program": "The DFT code and BoltzTraP2 26.3.1", "known_error": "In our tests on two lead chalcogenides, of whose gaps spin–orbit coupling takes much, masses without it were about four times the measured ones or more."}, "notes": ["A carrier's mass is the harmonic mean over directions.", "The distance to the next band is the least at one k-point, among the states within 0.1 eV of the edge.", "Coordinates of k are in the reciprocal axes of the conventional cell.", "The remaining notes are on the crystal's structure and ground state.", "Nearly all the compounds of Po from which the hull is built are copies of like elements' compounds, so a missing competing phase is likelier than usual.", "Without spin–orbit coupling, the gap in r²SCAN+rVV10 of a compound of Pb, Bi or Po can be far wider than the real one, as it is in PbTe and Bi₂Te₃.", "With spin–orbit coupling a gap in r²SCAN+rVV10 is usually too narrow, so it needn't be nearer the real one than the gap without."], "caution": "Some of these results are doubtful; see the notes after them.", "structure": {"cell": {"a": 4.373, "c": 26.114}, "sites": [["Rb", "3a", 0, 0, 0], ["As", "3b", 0, 0, 0.5], ["Po", "6c", 0, 0, 0.2291]], "relaxed_in": "r²SCAN+rVV10", "starting_structure": "a guess, made by putting other elements into a structure that a learned potential had relaxed, and scaling its cell"}, "values": {"electron_mass_mₑ": 0.058, "electron_masses_by_direction_mₑ": {"in the ab plane": 0.04, "along c": 0.48}, "electron_density_of_states_mass_mₑ": 0.084, "effective_density_of_conduction_states_at_300_K_per_cm3": 6.1e+17, "conduction_bottom_at": "zone-boundary point k = (0, 0, 1.5)", "distance_to_the_next_conduction_band_eV": 1.57, "hole_mass_mₑ": 0.86, "hole_masses_by_direction_mₑ": {"in the ab plane": 0.59, "along c": 9.3}, "hole_density_of_states_mass_mₑ": 4.6, "effective_density_of_valence_states_at_300_K_per_cm3": 2.5e+20, "valence_top_at": "near k = (0.09, 0.09, 0)", "distance_to_the_next_valence_band_eV": 0.01}, "ground_state": {"method": "r²SCAN+rVV10", "program": "dft", "energy_above_hull_meV_per_atom": 162, "magnetic_order": "none"}, "notes_on_the_results": {"notes": ["Spin–orbit coupling, which is left out, takes much of HSE06's gap, so the real masses may be far from these, and even several times lighter.", "Spin–orbit coupling may invert these bands, which would make these masses false.", "The remaining notes are on the crystal's structure and ground state.", "Another structure of this formula, one built by analogy with a form of RbAsTe₂, in space group P-1, lies 47 meV per atom below the crystal."]}, "run_times": {"this_property": ["r²SCAN+rVV10 single point with band energies, 2 runs (4 atoms, 196 k-points): 16 s (bands at 1 k-point) and 20 s (bands at 50 k-points) on 4 vCPUs (Intel Xeon).", "r²SCAN+rVV10 single point with band energies, 5 runs (4 atoms, 196 k-points): from 5 s (bands at 259 k-points) to 13 s (bands at 274 k-points) on 16 vCPUs, summing to 48 s.", "BoltzTraP2, band interpolation and Boltzmann transport (4 atoms, 3 bands, 817 irreducible k-points): 33 s on 4 vCPUs (AMD EPYC).", "Together these used 17 vCPU-minutes."]}}